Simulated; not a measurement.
{"formula": "Na2CeYO4", "space_group": "P2/m", "property": "magnetic ground state among collinear orders", "method": {"name": "r²SCAN+U (U = 1 eV on Ce)", "program": "dft", "known_error": "On oxides and halides of Ce and uranium we have tested it on only two measured magnets, which are too few to give its error."}, "notes": ["The moments are spins alone, and a site's is that within a sphere whose radius is about 0.4 of its atom's shortest bond.", "The electrons with a U may settle in several states, and this is the lowest that a search found in this cell. The moment on Ce is the spin alone, without the orbital moment, which opposes the spin and is usually larger.", "In our tests on UO₂, CeO₂ and CeF₃, the gap in r²SCAN+U was about 1 to 3 eV too narrow (against the measured gaps in Chen and Kaltsoyannis, J. Phys. Chem. C 126, 11426, 2022; Lukens et al., Chemical Science, 2023; and Itoh et al., Journal of Luminescence, 2009)."], "caution": "Some of these results are doubtful; see the notes after them.", "structure": {"cell": {"a": 5.885, "b": 3.497, "c": 6.082, "beta": 110.22}, "sites": [["Na", "1a", 0, 0, 0], ["Na", "1f", 0, 0.5, 0.5], ["Ce", "1e", 0.5, 0.5, 0], ["Y", "1g", 0.5, 0, 0.5], ["O", "2m", 0.2825, 0, 0.7485], ["O", "2n", 0.2856, 0.5, 0.2712]], "relaxed_in": "r²SCAN+U (U = 1 eV on Ce)", "starting_structure": "a calculated one from the Alexandria database"}, "values": {"magnetic_order": "antiferromagnetic", "kind_of_order_is_decided_in_this_method": true, "net_moment_μB_per_formula_unit": 0.0, "site_moments_μB": {"Ce": [0.92, -0.92]}, "list_of_orders": [{"order": "the ground state's order (spins opposed in all of the Ce–Ce pairs at 3.50 Å, all at 5.88 Å and none at 6.08 Å)", "energy_meV_per_magnetic_atom": -0.9}, {"order": "spins opposed in all of the Ce–Ce pairs at 3.50 Å, none at 5.88 Å and none at 6.08 Å", "energy_meV_per_magnetic_atom": -0.8}, {"order": "spins opposed in all of the Ce–Ce pairs at 3.50 Å, none at 5.88 Å and all at 6.08 Å", "energy_meV_per_magnetic_atom": -0.7}, {"order": "spins opposed in all of the Ce–Ce pairs at 3.50 Å, all at 5.88 Å and all at 6.08 Å", "energy_meV_per_magnetic_atom": -0.7}, {"order": "parallel spins", "energy_meV_per_magnetic_atom": 0}]}, "ground_state": {"method": "r²SCAN+U", "program": "dft", "energy_above_hull_meV_per_atom": 37}, "notes_on_the_results": {"notes": ["By their coarse meshes of k-points, the list's energies can be several meV off.", "The lowest orders that were compared lie within 1 meV per magnetic atom of each other, so in this method the crystal would order only below about 10 K, if at all, unless other pairs of spins couple more strongly.", "Spins are opposed in all of the Ce–Ce pairs at 3.50 Å. The spins form alternating (110) layers, 3.0 Å apart.", "This is the lowest state found from ten collinear starts. The list's distances and energies, per Ce, are from rougher runs with fewer k-points, on the structure relaxed from parallel spins. With the full k-points, and relaxed only where that promised a gain, this state lies 0.9 meV per Ce below parallel spins. Relaxing this order promised next to no gain, so its structure is the one to which the parallel start relaxed. The list leaves out further states, from −0.4 up."]}}